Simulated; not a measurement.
{"formula": "MgZn2F6", "space_group": "P-31m", "property": "Seebeck coefficient against doping and temperature", "of": {"carriers": "holes"}, "method": {"name": "Boltzmann equation at a constant relaxation time, on r²SCAN's bands with spin–orbit coupling", "program": "The DFT code and BoltzTraP2 26.3.1", "known_error": "In our only tests with gaps over 1 eV in r²SCAN, on three oxides and TiCoSb, whose gaps reach 2.2 eV, it fell short of all 14 measured coefficients, typically by a third."}, "notes": ["BoltzTraP2 interpolated the bands from 90 k-points that symmetry leaves distinct, and misses further points near the edges by about 1 meV.", "Each mass is that of one parabolic band with as many holes and the same conductivity or Seebeck coefficient.", "The values without an axis are for grains of all orientations side by side.", "While one sign of carrier conducts, the coefficient depends on how the relaxation time changes with energy, and not on its length. The second set of values has scattering in proportion to the density of states, which in doped crystals missed measurements by more, nearly always falling short, and sometimes had the wrong sign.", "Doping only moves the Fermi level in the static crystal's bands, which is crude at 10²¹ per cm³. Phonon drag and polarons are left out, and whether the crystal can be so doped or so heated isn't calculated.", "The remaining notes are on the crystal's structure and ground state.", "The gap of a halide in r²SCAN is typically 25 to 35% too narrow, by our tests."], "caution": "Some of these results are doubtful; see the notes after them.", "values": {"net_doping_per_cm3": [1e+18, 1e+19, 1e+20, 1e+21], "seebeck_coefficient_microvolt_per_K": {"300 K": [712, 515, 322, 163], "600 K": [831, 633, 436, 245], "900 K": [888, 690, 492, 297]}, "seebeck_coefficient_with_scattering_by_density_of_states_microvolt_per_K": {"300 K": [616, 418, 224, 60], "600 K": [736, 538, 340, 154], "900 K": [808, 610, 412, 220]}, "seebeck_coefficient_by_axis_microvolt_per_K": {"a": {"300 K": [708, 510, 317, 157], "600 K": [823, 625, 428, 237], "900 K": [878, 680, 482, 286]}, "c": {"300 K": [731, 534, 342, 187], "600 K": [859, 661, 464, 272], "900 K": [920, 721, 523, 328]}}, "conductivity_over_relaxation_time_1e18_per_ohm_m_s": {"300 K": [0.0087, 0.087, 0.85, 7.2], "600 K": [0.0054, 0.054, 0.54, 5.0], "900 K": [0.0039, 0.039, 0.39, 3.7]}, "conductivity_over_relaxation_time_by_axis_1e18_per_ohm_m_s": {"a": {"300 K": [0.011, 0.11, 1.0, 8.7], "600 K": [0.0063, 0.063, 0.63, 5.8], "900 K": [0.0044, 0.044, 0.44, 4.2]}, "c": {"300 K": [0.0047, 0.047, 0.46, 4.2], "600 K": [0.0035, 0.035, 0.35, 3.4], "900 K": [0.0029, 0.029, 0.29, 2.9]}}, "fermi_level_below_the_valence_band_top_eV": {"300 K": [-0.15, -0.09, -0.02, 0.05], "600 K": [-0.37, -0.25, -0.13, -0.01], "900 K": [-0.63, -0.45, -0.27, -0.08]}, "conductivity_mass_in_electron_masses": {"300 K": [3.2, 3.3, 3.3, 3.9], "600 K": [5.2, 5.2, 5.3, 5.7], "900 K": [7.2, 7.2, 7.2, 7.5]}, "seebeck_mass_in_electron_masses": {"300 K": [5.5, 5.5, 5.6, 6.9], "600 K": [6.8, 6.8, 6.9, 7.0], "900 K": [7.1, 7.1, 7.1, 7.1]}, "highest_power_factor_over_relaxation_time_1e10_W_per_m_K2_s": {"300 K": 19, "600 K": 30, "900 K": 33}, "doping_at_that_power_factor_per_cm3": {"300 K": 1e+21, "600 K": 1e+21, "900 K": 1e+21}, "seebeck_coefficient_at_that_power_factor_microvolt_per_K": {"300 K": 163, "600 K": 245, "900 K": 297}, "gap_of_these_bands_eV": 5.31}, "structure": {"cell": {"a": 5.097, "c": 4.436}, "sites": [["Mg", "1a", 0, 0, 0], ["Zn", "2d", "1/3", "2/3", 0.5], ["F", "6k", 0.3277, 0, 0.2547]], "relaxed_in": "r²SCAN", "starting_structure": "a calculated one, made by putting other elements into a structure from the Materials Project or the Crystallography Open Database and relaxing it with the learned potential PET-OMat"}, "ground_state": {"method": "r²SCAN", "program": "dft", "energy_above_hull_meV_per_atom": 32, "magnetic_order": "none"}, "notes_on_the_results": {"notes": ["The bands have a gap of 5.31 eV, against a gap of 5.31 eV without spin–orbit coupling.", "Within 0.3 eV of their top, the valence bands have maxima at a point near k = (0.67, −0.33, 0.11) (2 valleys), at A (one valley, 0.09 eV lower), at A (one valley, 0.10 eV lower), at a point near k = (0.58, −0.17, 0.24) (2 valleys, 0.23 eV lower) and further off at other points. Here k is in the reciprocal axes of the conventional cell. Valleys with a barrier of under 15 meV between them count as one.", "The highest power factor is sought among the dopings of 10¹⁷ to 10²¹ per cm³ that give the coefficient the carriers' own sign, and leave the Fermi level within 0.5 eV of the gap. At 300, 600 and 900 K it is still rising at one of those limits.", "The remaining notes are on the crystal's structure and ground state.", "Another structure of this formula, one from Alexandria in space group P4_2/mnm, lies 30 meV per atom below the crystal."]}, "run_times": {"this_property": ["r²SCAN+SOC single point with band energies, 2 runs (9 atoms, 96 k-points): 6 s (bands at 60 k-points) and 7 s (bands at 70 k-points) on 16 vCPUs (AMD EPYC).", "BoltzTraP2, band interpolation and Boltzmann transport (9 atoms, 8 bands, 90 irreducible k-points): 6 s on 4 vCPUs (AMD EPYC).", "BoltzTraP2, band interpolation and search for valleys (9 atoms, 8 bands, 90 irreducible k-points): 4 s on 4 vCPUs (AMD EPYC).", "Together these used 4.1 vCPU-minutes."]}}